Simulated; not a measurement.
{"formula": "C16H15NO3S2", "space_group": "P-1", "property": "orbital make-up of the electronic states", "method": {"name": "r²SCAN+rVV10, with Löwdin's projections of the states", "program": "our DFT code", "known_error": "In our tests on 61 crystals, our DFT code and VASP agreed within 0.05 eV on a centre and 1 point on a share nine times in ten, but another choice of orbitals often changes a share by 10 to 60% of itself, and typically moves a centre by 0.1 eV, or by 0.3 for an early metal's d and 0.7 for a metal's p."}, "notes": ["Our DFT code projects the states on free atoms' orbitals, made orthogonal by Löwdin's method, and our own script averages over energy, so counts and shares are approximate.", "A shell's centre is the mean energy of the middle 80% of its filled states, over all its element's atoms, and its marks are the means around their 10% and 90% points. Its count includes its share of the bonds, so a formally empty shell has one too.", "Energies are from the valence-band top, and states are counted down to −12 eV. A shell may have gaps between its marks, so its centre is a mean and needn't be a level. Weight in a distant band can pull a mark far out, and the centre too.", "The shares of the highest filled and the lowest empty state are means over any states that are degenerate with them. Those within 0.3 eV can differ, since a flatter band nearby can outweigh that state.", "The rest of the states lies in shells that aren't named, such as most elements' outer s, or in no orbital, as between the atoms.", "The remaining notes are on the crystal's structure and ground state.", "In a crystal of molecules, the gap in r²SCAN+rVV10 was typically 35 to 45% narrower than by G₀W₀ in our tests."], "caution": "Some of these results are doubtful; see the notes after them.", "values": {"filled_shells": {"C 2p": {"electrons_per_atom": 2.8, "centre_eV": -5.34, "lower_mark_eV": -9.6, "upper_mark_eV": -1.6}, "H 1s": {"electrons_per_atom": 0.6, "centre_eV": -6.29, "lower_mark_eV": -10.0, "upper_mark_eV": -4.0}, "O 2p": {"electrons_per_atom": 4.5, "centre_eV": -5.06, "lower_mark_eV": -8.8, "upper_mark_eV": -3.1}, "N 2p": {"electrons_per_atom": 3.7, "centre_eV": -5.98, "lower_mark_eV": -10.5, "upper_mark_eV": -2.1}, "S 3p": {"electrons_per_atom": 2.6, "centre_eV": -5.07, "lower_mark_eV": -9.6, "upper_mark_eV": -1.5}}, "shares_within_0.3_eV_of_the_valence_band_top_percent": {"C 2p": 92, "H 1s": 3, "S 3p": 3, "O 2p": 1, "the rest": 1}, "shares_within_0.3_eV_of_the_conduction_band_bottom_percent": {"C 2p": 75, "S 3p": 9, "O 2p": 4, "H 1s": 3, "N 2p": 2, "the rest": 7}, "shares_of_the_highest_filled_state_percent": {"C 2p": 93, "H 1s": 3, "S 3p": 1, "O 2p": 1, "the rest": 1}, "shares_of_the_lowest_empty_state_percent": {"C 2p": 73, "S 3p": 12, "O 2p": 5, "H 1s": 2, "N 2p": 2, "the rest": 7}}, "structure": {"cell": {"a": 8.601, "b": 9.143, "c": 11.012, "alpha": 105.73, "beta": 92.1, "gamma": 111.53}, "sites": [["C", "2i", 0.0003, 0.1429, 0.1367], ["C", "2i", 0.077, 0.3285, 0.5622], ["C", "2i", 0.0824, 0.3418, 0.6922], ["C", "2i", 0.0838, 0.7071, 0.5193], ["C", "2i", 0.154, 0.9687, 0.852], ["C", "2i", 0.1641, 0.1563, 0.1818], ["C", "2i", 0.2247, 0.3454, 0.5083], ["C", "2i", 0.2303, 0.3688, 0.766], ["C", "2i", 0.2428, 0.8203, 0.9587], ["C", "2i", 0.292, 0.9473, 0.9064], ["C", "2i", 0.3254, 0.2574, 0.1756], ["C", "2i", 0.3409, 0.0897, 0.2846], ["C", "2i", 0.3729, 0.37, 0.5802], ["C", "2i", 0.3746, 0.3807, 0.7087], ["C", "2i", 0.3797, -0.0052, 0.3613], ["C", "2i", 0.439, 0.2148, 0.2423], ["H", "2i", 0.0302, 0.6673, 0.2639], ["H", "2i", 0.0587, 0.6507, 0.5959], ["H", "2i", 0.1484, 0.8405, 0.5656], ["H", "2i", 0.165, 0.0624, 0.8064], ["H", "2i", 0.1698, 0.665, 0.4632], ["H", "2i", 0.2237, 0.3407, 0.4088], ["H", "2i", 0.2329, 0.3802, 0.8669], ["H", "2i", 0.3196, 0.7756, 0.0062], ["H", "2i", 0.323, 0.8621, 0.3128], ["H", "2i", 0.3328, 0.0176, 0.4528], ["H", "2i", 0.4288, 0.361, 0.0362], ["H", "2i", 0.4227, 0.0219, 0.9059], ["H", "2i", 0.4247, 0.7314, 0.7442], ["H", "2i", 0.4867, 0.3813, 0.5378], ["H", "2i", 0.4837, 0.967, 0.6197], ["O", "2i", 0.1734, 0.0529, 0.2481], ["O", "2i", 0.313, 0.5892, 0.2827], ["O", "2i", 0.4665, 0.6643, 0.1068], ["N", "2i", 0.3635, 0.3777, 0.1113], ["S", "2i", 0.0274, 0.7259, 0.9417], ["S", "2i", 0.433, 0.5728, 0.1983]], "relaxed_in": "r²SCAN+rVV10", "starting_structure": "a measured one from the Crystallography Open Database"}, "ground_state": {"method": "r²SCAN+rVV10", "program": "our DFT code", "energy_above_hull_meV_per_atom": 228, "magnetic_order": "none"}, "notes_on_the_results": {"notes": ["What a shell has below the lowest energy that is counted, as in the 2s bands of N, O and F, is left out, so its count can be short. That limit may run through a band here, so the marks and centres of H 1s and N 2p may depend on it.", "The remaining notes are on the crystal's structure and ground state.", "Its volume ends 7% smaller than in the measured structure from which it began. The calculation leaves out thermal and zero-point expansion."]}, "run_times": {"this_property": ["Our DFT code, r²SCAN+rVV10 single point with density of states (74 atoms, 36 k-points, 294-point k-mesh for the density of states): 3.7 min on 16 vCPUs (AMD EPYC)."]}}